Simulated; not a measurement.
{"formula": "In2S5", "space_group": "Cc", "property": "electronic permittivity and Born charges", "method": {"name": "HSE06 perturbation theory, with the ions held, on the structure from r²SCAN+rVV10", "program": "dft", "known_error": "In our tests of HSE06 on 19 crystals without moments, the electronic permittivity was typically 2% from the measured one, and at worst 35% too low."}, "notes": ["Those differ slightly, which adds to the error of any difference between the runs, and can by itself fail a check.", "The indices and the reflectance, at normal incidence, hold well below the gap and above the vibrations, and the polarisability is by Clausius and Mossotti's relation. A single permittivity is a mean over directions, and the single index and the reflectance follow from the mean electronic permittivity. The principal indices are listed lowest first, and the birefringence is their spread.", "Tensors have x along a and y in the plane of a and b, and a Born tensor is that of the atom at its site's listed position, with a row for each direction of the field. An element's sites are numbered in the structure's order.", "The structure's stability wasn't tested in HSE06.", "The remaining notes are on the crystal's structure and ground state.", "The gap in r²SCAN+rVV10 is typically 20 to 30% too narrow, by our tests."], "caution": "Some of these results are doubtful; see the notes after them.", "structure": {"cell": {"a": 3.98, "b": 14.93, "c": 11.157, "beta": 94.26}, "sites": [["In", "4a", 0, 0.0127, 0], ["In", "4a", 0.0507, 0.3765, 0.7427], ["S", "4a", 0.0512, 0.0199, 0.2612], ["S", "4a", 0.1035, 0.3167, 0.1374], ["S", "4a", 0.3729, 0.3509, 0.9906], ["S", "4a", 0.4358, 0.2819, 0.2788], ["S", "4a", 0.4979, 0.1122, 1.0104]], "relaxed_in": "r²SCAN+rVV10", "starting_structure": "a guess, made by putting other elements into another crystal's structure, and relaxing or resizing it with learned potentials"}, "values": {"electronic_permittivity": 6.15, "refractive_index": 2.48, "principal_refractive_indices": [2.395, 2.465, 2.575], "birefringence": 0.18, "reflectance_below_the_gap": 0.181, "electronic_polarisability_Å3_per_formula_unit": 24.9, "electronic_permittivity_tensor": [[5.74, 0, 0.03], [0, 6.08, 0], [0.03, 0, 6.63]], "born_charges_e": [{"site": "In1", "mean": 3.29, "tensor": [[3.13, 0.06, -0.19], [0, 2.76, 0.91], [-0.2, 0.46, 4.0]]}, {"site": "In2", "mean": 2.98, "tensor": [[3.13, -0.1, 0.22], [0.03, 2.58, -0.84], [0.21, 0.57, 3.22]]}, {"site": "S1", "mean": -2.37, "tensor": [[-2.4, 0.01, 0.14], [-0.03, -1.44, -0.41], [0.35, 0.47, -3.28]]}, {"site": "S2", "mean": 0.36, "tensor": [[0.57, 0, -0.03], [-0.02, -0.39, -0.41], [-0.24, -0.23, 0.91]]}, {"site": "S3", "mean": -1.31, "tensor": [[-1.01, -0.02, -0.21], [-0.23, -1.06, -0.2], [0.12, 0.11, -1.85]]}, {"site": "S4", "mean": -1.02, "tensor": [[-0.94, -0.05, 0.04], [0.13, -1.02, -0.09], [-0.2, 0.32, -1.09]]}, {"site": "S5", "mean": -1.94, "tensor": [[-2.48, -0.02, 0.03], [0.11, -1.41, -0.85], [-0.03, -0.24, -1.92]]}]}, "ground_state": {"method": "r²SCAN+rVV10", "program": "dft", "energy_above_hull_meV_per_atom": 73, "magnetic_order": "none"}, "notes_on_the_results": {"notes": ["The field's k-mesh was a little too coarse. So HSE06's response is corrected by two thirds of the change that r²SCAN shows from that mesh to a converged one, since HSE06's electronic permittivity changed by about that share in our tests. Uncorrected, the mean electronic permittivity is 6.03.", "Where the gap without exact exchange is narrow or closed, as it is here, HSE06's electronic permittivity can be far off.", "The remaining notes are on the crystal's structure and ground state.", "The crystal's strongest bonds, judged by their lengths, formed layers before its relaxation, and now form a three-dimensional network.", "An estimate puts this formula's other structure higher. It rests on a stored DFT result in the DFT code's r²SCAN, shifted by a fit to the scale of the DFT code's r²SCAN+rVV10. Only the shift depends on a structure that a learned potential relaxed."]}, "run_times": {"this_property": ["HSE06 single point (14 atoms, 24 k-points): 25 s on 16 vCPUs (AMD EPYC).", "HSE06 DFPT permittivity and Born charges with their ground state (14 atoms, 24 k-points): 11 min on 32 vCPUs (Intel Xeon).", "r²SCAN DFPT permittivity and Born charges with their ground state (14 atoms, 24 k-points): 58 s on 16 vCPUs (AMD EPYC).", "r²SCAN DFPT permittivity and Born charges with their ground state (14 atoms, 96 k-points, further k-points of its own for the field's response): 47 s on 16 vCPUs (AMD EPYC).", "Together these used 6.3 vCPU-hours."]}}